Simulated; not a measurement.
{"material": "amorphous SiO₂/largely crystalline HfO₂ with an oxide layer of 75% Sn and 25% Tc", "family": "dipole layers between amorphous silica and largely crystalline hafnia", "design": {"dopant": "Tc", "codopant": "Sn", "share": 75}, "added_cations_1e14_per_cm2": {"Sn": 5.44, "Tc": 1.81}, "method": "Learned potentials made this structure. NEP89 quenched the two films, and PET-MAD relaxed them, and then, with every mass set to 25 u, melted the middle of the stack at 5000 K, held it at 3200 K for 4.5 ps, cooled it to 1400 K in 9 ps and then to 100 K, and relaxed it. r²SCAN at 500 eV (PAW, Γ point, dipole correction) then relaxed it for up to 12 steps, towards 0.12 eV/Å. Atoms tagged 0 stayed where the potentials put them, and those tagged 2 moved as one body. The undoped stacks' and crystalline oxides' values were calculated beforehand in the DFT code, with the same PAW files. A threshold shift is the vacuum step of a blank, which is the same stack with a layer of HfO₂, less this stack's. In trials with Tc alone, no chain of bonds joined the silica to the hafnia in 8 of 11 cells. The shift of such a cell is that of two separate faces with the oxide between them, and not of a bonded gate stack.", "check_against_measurements": "This method missed its check: for six elements, differences between mean shifts were 0.32 V off, where 0.25 was allowed and predicting no change gives 0.44. That supports a large change's direction, and not its size. The other quantities are unchecked. No measured shift was compared for Sn. No measured shift was compared for Tc.", "limits": "There is no silicon channel, gate metal or fixed charge, and the layer was put at the interface by hand. The potentials have no explicit long-range electrostatics. PET-MAD's energies favour large dipoles more than r²SCAN's do, so it probably exaggerates differences between layers. The slab's free faces can set its gap. The melt's height is fixed by an assumed volume for each oxide, which the added thickness mostly repeats.", "note": "This is one small glass. Its step scatters from glass to glass by 0.6 to 1.2 V, depending on the layer, so only the mean of many is a prediction. A state's shares are as the DFT code divides it among the atoms, and another division would give other shares.", "zero_of_the_shifts": "The blank only adds HfO₂ to HfO₂, which should shift nothing, yet its vacuum step lies 0.26 ± 0.05 V from that of the stack with no layer, for an unknown cause. So the zero of these shifts is unsure by about that much, and those from the blank were mostly more negative than the measured ones.", "threshold_shift_of_all_cells_V": {"mean": 0.016, "standard_error": 0.079, "cells": 110, "mean_from_the_stack_with_no_layer": 0.303}, "left_out_of_the_mean_because": "the gap was under 0.2 eV", "r2SCAN": {"vacuum_step_hafnia_less_silica_eV": -0.901, "slab_gap_eV": 0.006, "highest_filled_state_shares": {"O": 0.96, "Si": 0.0, "Hf": 0.04, "Sn": 0.0, "Tc": 0.0}, "lowest_empty_state_shares": {"O": 0.6, "Si": 0.01, "Hf": 0.02, "Sn": 0.37, "Tc": 0.0}, "threshold_shift_V": -0.468, "largest_force_left_eV_per_angstrom": 0.106, "dopants": {"Sn": {"effective_coordination_number": 4.73, "oxygen_bond_angstrom": 2.032, "share_of_its_oxygens_on_Si": 0.48, "share_of_its_oxygens_on_Hf": 0.48}, "Tc": {"effective_coordination_number": 4.16, "oxygen_bond_angstrom": 1.753, "share_of_its_oxygens_on_Si": 0.0, "share_of_its_oxygens_on_Hf": 0.78}}, "Si_O_Si_bridges": 41, "oxygens_on_one_Si": 14, "O_O_bonds": 0}, "structure_from_the_learned_potentials": {"cell_angstrom": [10.5, 10.5, 30.0], "elements": "O O Si O O O O Si Si O O Si O O O Si O O Si Si Si O O Si O O O Si O O Si Si O O O O O Si Si O O O Si Si O O Si O O Si O O O O O O O O O Si O Si Si O O O O Si Si O O Si Hf O O O Hf Hf O O O Hf O Hf O Hf Hf O O Hf Hf O O O O Hf O O O O Hf Hf O Hf Hf O O O O O O O O O Hf Hf Hf Hf O O O O O Hf O O Hf O O O O Hf O O O Hf Hf O O O Hf O O O O O O Sn Tc O O Sn O Tc O Sn O O O Sn O O O Sn O Sn O O O O O", "tags": "100010111010110001101101111100110011101101010001000101011110010100001000112212121111212222222122211212122112112211121222122111111112122211221221111111111111111111111111111", "positions_angstrom": [[9.521, 2.389, 10.609], [0.514, 7.755, 7.975], [7.578, 5.099, 6.013], [5.448, 2.96, 7.367], [0.086, 0.07, 11.111], [6.96, 9.418, 5.796], [9.447, 8.359, 12.065], [7.967, 2.344, 11.068], [2.646, 0.558, 9.403], [1.35, 4.02, 5.429], [1.114, 9.204, 13.159], [0.034, 3.964, 6.413], [1.332, 1.514, 9.435], [4.533, 9.373, 12.787], [3.249, 5.728, 5.659], [6.077, 6.374, 8.267], [7.47, 6.648, 5.439], [9.718, 6.268, 9.563], [10.339, 1.167, 9.954], [3.808, 7.034, 6.423], [4.107, 4.084, 11.303], [7.177, 1.053, 10.51], [5.039, 7.69, 5.594], [8.252, 0.959, 13.729], [1.162, 6.903, 11.936], [7.94, 9.096, 9.723], [3.647, 2.773, 12.027], [6.758, 5.161, 11.074], [6.71, 7.757, 7.7], [0.316, 5.029, 7.605], [6.789, 10.234, 9.64], [0.578, 0.163, 12.688], [4.504, 6.445, 7.797], [2.979, 3.756, 7.5], [7.969, 1.748, 15.166], [3.108, 10.48, 10.836], [10.147, 7.183, 14.196], [4.164, 3.02, 8.324], [0.258, 7.858, 12.866], [7.325, 10.131, 13.645], [4.05, 3.232, 5.176], [1.915, 6.206, 9.474], [5.555, 2.891, 5.761], [2.346, 9.47, 18.472], [9.461, 0.794, 8.607], [3.743, 1.508, 8.733], [9.966, 0.881, 7.078], [5.44, 9.538, 10.231], [0.534, 10.145, 6.765], [2.902, 4.169, 5.909], [2.411, 9.718, 8.504], [6.327, 6.19, 9.837], [6.595, 4.036, 5.249], [5.48, 4.741, 11.947], [0.008, 2.388, 6.801], [7.899, 2.186, 12.687], [7.384, 3.76, 10.568], [3.059, 5.273, 11.532], [3.472, 7.854, 10.906], [0.559, 6.25, 8.616], [9.084, 4.483, 5.847], [4.163, 9.301, 11.23], [1.488, 8.949, 7.419], [4.43, 3.842, 9.703], [8.576, 0.774, 6.267], [6.12, 1.372, 5.586], [6.996, 5.216, 7.548], [7.029, 0.372, 6.522], [2.424, 6.617, 10.972], [2.605, 8.134, 6.533], [6.599, 0.377, 8.146], [6.583, 7.89, 6.076], [4.574, 1.226, 17.204], [7.988, 8.813, 21.166], [6.519, 5.565, 24.816], [1.6, 0.317, 23.01], [3.827, 0.468, 20.551], [2.711, 9.064, 23.292], [9.772, 0.55, 13.555], [9.377, 3.816, 22.811], [1.859, 0.226, 19.501], [3.749, 3.836, 20.407], [10.484, 3.985, 13.947], [0.908, 1.592, 18.298], [4.077, 2.067, 24.78], [8.56, 7.792, 15.19], [0.125, 0.314, 24.397], [4.13, 0.318, 22.816], [9.326, 2.067, 24.771], [2.714, 2.067, 23.3], [7.961, 5.565, 23.288], [9.324, 5.57, 24.767], [6.52, 9.06, 24.816], [5.656, 3.988, 20.463], [1.268, 2.065, 24.824], [5.376, 0.312, 24.401], [4.128, 3.814, 22.816], [4.926, 3.068, 16.244], [5.857, 0.225, 20.315], [6.846, 3.813, 23.009], [8.384, 5.648, 17.97], [5.374, 7.312, 24.394], [0.365, 2.908, 19.586], [5.375, 3.813, 24.402], [7.963, 2.064, 23.294], [2.512, 7.933, 18.882], [5.27, 7.59, 20.015], [1.597, 3.815, 23.01], [7.8, 7.154, 19.156], [6.306, 7.943, 15.027], [9.375, 7.314, 22.805], [6.847, 0.314, 23.006], [3.391, 4.656, 18.616], [9.604, 0.751, 17.931], [9.314, 3.848, 20.525], [0.122, 3.815, 24.399], [3.469, 7.336, 20.525], [2.711, 5.567, 23.294], [1.267, 5.568, 24.818], [9.379, 0.319, 22.809], [2.848, 5.534, 21.161], [4.125, 7.312, 22.81], [6.52, 2.061, 24.82], [6.675, 8.933, 19.741], [9.324, 4.443, 16.371], [2.928, 2.125, 21.211], [6.583, 2.435, 19.725], [8.068, 2.273, 21.068], [5.341, 1.727, 13.782], [9.47, 7.292, 16.951], [3.066, 9.157, 21.204], [0.122, 7.314, 24.391], [7.783, 6.141, 11.831], [1.594, 7.315, 22.999], [4.077, 9.063, 24.766], [7.961, 9.064, 23.286], [3.28, 4.107, 16.735], [0.373, 2.295, 16.191], [6.845, 7.314, 22.999], [1.269, 9.062, 24.816], [9.227, 7.213, 20.616], [9.326, 9.066, 24.762], [4.075, 5.568, 24.772], [7.778, 9.526, 18.186], [5.174, 8.034, 17.356], [2.494, 3.444, 14.895], [7.531, 6.202, 15.963], [5.417, 10.197, 14.334], [5.68, 6.766, 16.38], [7.992, 3.825, 18.949], [1.253, 9.721, 17.296], [3.252, 1.97, 13.83], [5.982, 10.456, 16.226], [0.291, 3.915, 15.592], [3.689, 0.504, 15.27], [9.853, 9.095, 17.825], [8.986, 9.603, 15.906], [1.66, 1.268, 12.965], [2.655, 2.233, 17.397], [8.584, 7.484, 10.589], [3.866, 10.113, 18.334], [9.879, 5.59, 19.357], [6.136, 5.645, 17.662], [6.383, 3.338, 14.629], [10.357, 8.483, 19.606], [7.853, 0.562, 16.844], [8.31, 5.481, 21.288], [6.594, 1.735, 17.829], [1.384, 5.064, 16.364], [4.302, 5.913, 15.744], [4.487, 2.056, 19.23]]}, "structure_after_r2SCAN": {"cell_angstrom": [10.5, 10.5, 30.0], "elements": "O O Si O O O O Si Si O O Si O O O Si O O Si Si Si O O Si O O O Si O O Si Si O O O O O Si Si O O O Si Si O O Si O O Si O O O O O O O O O Si O Si Si O O O O Si Si O O Si Hf O O O Hf Hf O O O Hf O Hf O Hf Hf O O Hf Hf O O O O Hf O O O O Hf Hf O Hf Hf O O O O O O O O O Hf Hf Hf Hf O O O O O Hf O O Hf O O O O Hf O O O Hf Hf O O O Hf O O O O O O Sn Tc O O Sn O Tc O Sn O O O Sn O O O Sn O Sn O O O O O", "tags": "100010111010110001101101111100110011101101010001000101011110010100001000112212121111212222222122211212122112112211121222122111111112122211221221111111111111111111111111111", "positions_angstrom": [[9.563, 2.409, 10.599], [0.514, 7.755, 7.975], [7.578, 5.099, 6.013], [5.448, 2.96, 7.367], [0.068, 0.043, 11.086], [6.96, 9.418, 5.796], [9.422, 8.331, 12.169], [7.995, 2.406, 10.994], [2.649, 0.557, 9.397], [1.35, 4.02, 5.429], [1.101, 9.253, 13.173], [0.034, 3.964, 6.413], [1.337, 1.511, 9.439], [4.532, 9.332, 12.757], [3.249, 5.728, 5.659], [6.077, 6.374, 8.267], [7.47, 6.648, 5.439], [9.73, 6.29, 9.581], [10.346, 1.165, 9.942], [3.808, 7.034, 6.423], [4.135, 4.103, 11.281], [7.23, 1.08, 10.494], [5.039, 7.69, 5.594], [8.236, 1.05, 13.615], [1.209, 6.981, 11.879], [7.976, 9.106, 9.745], [3.608, 2.805, 11.984], [6.774, 5.162, 11.034], [6.71, 7.757, 7.7], [0.316, 5.029, 7.605], [6.828, 10.251, 9.637], [0.561, 0.192, 12.659], [4.504, 6.445, 7.797], [2.979, 3.756, 7.5], [7.941, 1.83, 15.07], [3.122, 10.492, 10.832], [10.284, 7.14, 14.213], [4.164, 3.02, 8.324], [0.314, 7.87, 12.878], [7.287, 10.262, 13.476], [4.05, 3.232, 5.176], [1.926, 6.186, 9.455], [5.555, 2.891, 5.761], [2.418, 9.515, 18.339], [9.461, 0.794, 8.607], [3.743, 1.508, 8.733], [9.966, 0.881, 7.078], [5.476, 9.578, 10.233], [0.534, 10.145, 6.765], [2.902, 4.169, 5.909], [2.411, 9.718, 8.504], [6.275, 6.193, 9.844], [6.595, 4.036, 5.249], [5.549, 4.655, 11.955], [0.008, 2.388, 6.801], [7.888, 2.328, 12.628], [7.423, 3.804, 10.443], [3.157, 5.349, 11.528], [3.51, 7.876, 10.812], [0.559, 6.25, 8.616], [9.084, 4.483, 5.847], [4.184, 9.31, 11.189], [1.488, 8.949, 7.419], [4.45, 3.857, 9.69], [8.576, 0.774, 6.267], [6.12, 1.372, 5.586], [6.996, 5.216, 7.548], [7.029, 0.372, 6.522], [2.465, 6.647, 10.922], [2.605, 8.134, 6.533], [6.599, 0.377, 8.146], [6.583, 7.89, 6.076], [4.635, 1.296, 17.159], [8.089, 8.874, 21.094], [6.634, 5.621, 24.736], [1.714, 0.373, 22.93], [3.899, 0.508, 20.46], [2.826, 9.12, 23.212], [9.753, 0.644, 13.49], [9.491, 3.872, 22.732], [1.964, 0.288, 19.36], [3.865, 3.878, 20.324], [10.53, 4.089, 13.888], [0.989, 1.643, 18.14], [4.191, 2.123, 24.701], [8.617, 7.758, 15.084], [0.239, 0.37, 24.318], [4.244, 0.374, 22.736], [9.44, 2.123, 24.692], [2.828, 2.123, 23.221], [8.075, 5.621, 23.209], [9.438, 5.626, 24.688], [6.635, 9.116, 24.737], [5.767, 3.983, 20.411], [1.382, 2.121, 24.745], [5.49, 0.368, 24.322], [4.242, 3.87, 22.737], [5.018, 3.162, 16.116], [5.928, 0.26, 20.206], [6.961, 3.869, 22.93], [8.445, 5.673, 17.894], [5.489, 7.368, 24.315], [0.444, 2.934, 19.44], [5.489, 3.869, 24.322], [8.077, 2.12, 23.214], [2.596, 7.992, 18.785], [5.333, 7.666, 19.965], [1.712, 3.871, 22.931], [7.869, 7.182, 19.114], [6.385, 8.021, 14.945], [9.489, 7.37, 22.725], [6.962, 0.37, 22.927], [3.526, 4.719, 18.538], [9.679, 0.797, 17.776], [9.412, 3.886, 20.414], [0.237, 3.871, 24.32], [3.534, 7.394, 20.434], [2.825, 5.623, 23.215], [1.381, 5.624, 24.739], [9.493, 0.375, 22.73], [2.967, 5.576, 21.093], [4.24, 7.368, 22.731], [6.634, 2.117, 24.741], [6.773, 8.959, 19.663], [9.436, 4.473, 16.347], [3.031, 2.168, 21.136], [6.683, 2.441, 19.66], [8.169, 2.317, 21.01], [5.319, 1.786, 13.718], [9.441, 7.334, 16.881], [3.13, 9.214, 21.13], [0.236, 7.37, 24.312], [7.786, 6.139, 11.812], [1.708, 7.371, 22.92], [4.192, 9.119, 24.687], [8.075, 9.12, 23.207], [3.344, 4.25, 16.662], [0.453, 2.325, 16.061], [6.959, 7.37, 22.92], [1.383, 9.118, 24.737], [9.323, 7.266, 20.519], [9.441, 9.122, 24.682], [4.19, 5.624, 24.692], [7.858, 9.572, 18.104], [5.329, 8.092, 17.3], [2.52, 3.54, 14.817], [7.563, 6.134, 15.771], [5.438, 10.185, 14.261], [5.777, 6.816, 16.308], [8.07, 3.844, 18.873], [1.315, 9.754, 17.168], [3.209, 2.02, 13.777], [6.02, 10.557, 16.114], [0.392, 3.973, 15.514], [3.713, 0.555, 15.165], [9.912, 9.145, 17.695], [8.981, 9.614, 15.765], [1.636, 1.309, 12.91], [2.766, 2.328, 17.294], [8.624, 7.501, 10.623], [3.939, 10.147, 18.159], [9.954, 5.624, 19.263], [6.241, 5.704, 17.605], [6.39, 3.271, 14.585], [10.429, 8.523, 19.471], [7.904, 0.58, 16.751], [8.436, 5.523, 21.213], [6.665, 1.78, 17.734], [1.464, 5.125, 16.351], [4.372, 5.971, 15.69], [4.564, 2.098, 19.138]]}, "run_times": ["melt and quench of 2 cells with the learned potential PET-MAD, 64 runs (171 atoms): 4,347 to 7,940 s each on 4 vCPUs (AMD EPYC).", "r²SCAN relaxation, 126 runs (171 atoms): 133 to 1,594 s each on 16 vCPUs (AMD EPYC, Intel Xeon).", "HSE06 single point, 4 runs (171 atoms): 742 to 1,314 s each on 16 vCPUs (AMD EPYC)."]}